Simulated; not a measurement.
{"formula": "Ba8AgBi5", "space_group": "I-4", "property": "surface energy and band edges", "of": {"face": "(0 0 1)", "terminations": ["Ag, with 2 Ba at 0.54 Å beneath it as cut", "2 Ba, with 2 Bi at 0.83 Å beneath it as cut"]}, "method": {"name": "r²SCAN+rVV10 on a slab", "program": "dft"}, "notes": ["The slab's two sides differ, so its energy and stress are their means, and any pair of numbers is in the order of the terminations.", "The slab is bare and stoichiometric. A learned potential (PET-OMat) chose its cut.", "The values leave out spin–orbit coupling.", "The remaining notes are on the crystal's structure and ground state.", "The ground state's two gaps alone don't show whether spin–orbit coupling has inverted the bands.", "With spin–orbit coupling a gap in r²SCAN+rVV10 is usually too narrow, unless the bands are inverted, so it needn't be nearer the real one than the gap without."], "caution": "Some of these results are doubtful; see the notes after them.", "structure": {"cell": {"a": 10.583, "c": 10.557}, "sites": [["Ba", "8g", 0.0741, 0.1823, 0.312], ["Ba", "8g", 0.0751, 0.3301, 0.9492], ["Ag", "2a", 0, 0, 0], ["Bi", "2c", 0, 0.5, 0.25], ["Bi", "8g", 0.1294, 0.2515, 0.6296]], "relaxed_in": "r²SCAN+rVV10", "starting_structure": "a calculated one from the Alexandria database", "slab": {"atoms": 42, "thickness_A": 15.8, "surface_cell": {"a": 10.58, "b": 10.58, "gamma": 90.0}}}, "values": {"mean_surface_energy_J_per_m2": null, "ionisation_energy_eV": null, "electron_affinity_eV": null}, "ground_state": {"method": "r²SCAN+rVV10", "program": "dft", "energy_above_hull_meV_per_atom": 1, "magnetic_order": "none"}, "notes_on_the_results": {"notes": ["As cut, the slab has an electric field inside, from a polar cut or from charge that passes between its sides, and it wasn't relaxed. Another termination of this face needn't have one. Such a field tilts a slab's levels, and makes its energy depend on its thickness. So its figures are unreliable, and none is given as a value.", "The cut breaks 10.7 Ba–Bi (3.48 to 3.76 Å) and 3.6 Ba–Ag (3.62 to 3.90 Å) bonds per nm², besides 3.6 Ba–Ba (4.14 Å) contacts, for the two new faces together.", "The remaining notes are on the crystal's structure and ground state.", "At its size, the gap in r²SCAN+rVV10 is typically 20 to 40% too narrow, by our tests, and can be under half the real one."], "on_the_method": {"known_error": "None applies, since it gives no value."}}, "run_times": {"this_property": ["The learned potential PET-OMat, first guess at the structure, which DFT may not use (14 atoms): 10 s on 4 vCPUs (AMD EPYC).", "The learned potential PET-OMat, screening and relaxations of candidate slabs, 4 runs (at most 128 atoms): from 70 s (1 face) to 7.3 min (12 faces) on 16 vCPUs, summing to 11 min.", "r²SCAN+rVV10 single point, 32 runs: from 16 s (28 atoms, 4 k-points, cell with vacuum) to 4.3 min (42 atoms, 36 k-points, cell with vacuum) on 16 vCPUs, summing to 45 min.", "r²SCAN+rVV10 single point, 2 runs (14 atoms, 63 k-points): 2.0 to 2.3 min each on 4 vCPUs (Intel Xeon).", "r²SCAN+rVV10 relaxation in a fixed cell, 8 runs (cell with vacuum): from 42 s (28 atoms, 9 k-points, 6 steps) to 5.4 min (84 atoms, 6 k-points, 6 steps) on 16 vCPUs, summing to 22 min.", "r²SCAN+rVV10 single point with band energies, 4 runs (cell with vacuum): from 80 s (42 atoms, 9 k-points, bands at 14 k-points) to 9.0 min (84 atoms, 6 k-points, bands at 10 k-points) on 16 vCPUs, summing to 20 min.", "r²SCAN+rVV10 single point with band energies, 2 runs (14 atoms, bands at 1 k-point): 23 s (32 k-points) and 34 s (3×3×3 k-mesh) on 4 vCPUs (Intel Xeon).", "HSE06 single point with band energies (14 atoms, 3×3×3 k-mesh, bands at 5 k-points): 34 s on 16 vCPUs (AMD EPYC).", "HSE06 single point, 4 runs (cell with vacuum): from 76 s (28 atoms, 4 k-points) to 6.8 min (56 atoms, 2 k-points) on 16 vCPUs, summing to 13 min.", "Together these used 30 vCPU-hours.", "These runs were for 9 cuts of its faces together."]}}